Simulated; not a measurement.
{"formula": "Ag8TeSe6", "space_group": "Pmn2_1", "property": "refractive index and optical absorption", "method": {"name": "r²SCAN by independent particles, moved to HSE06's gap, without excitons, local fields, phonons or spin–orbit coupling", "program": "dft", "known_error": "In our tests on 54 crystals with direct gaps over 1.2 eV, it missed the refractive index measured below the gap by 3% on average, while Abbe numbers were about a quarter too high, and absorption near the edge was often only half the measured."}, "notes": ["Local fields, which are strong in a molecule or a molecular ion, would lower the index most along its bonds, and can halve the birefringence. If p, d or f levels of Te form a band edge, spin–orbit coupling mixes them, which can shrink the spread between polarisations.", "The onsets share the error of HSE06's gap. In our tests on 80 compounds of Cu or Ag, HSE06 missed the measured gap by 0.35 eV on average, and was usually too narrow.", "The remaining notes are on the crystal's structure and ground state.", "r²SCAN puts Cu's and Ag's filled d levels too high, so such a compound's gap is typically 0.6 to 1.1 eV too narrow, and can close."], "caution": "Some of these results are doubtful; see the notes after them.", "values": {"refractive_index_at_long_wavelengths": 3.54, "electronic_permittivity": 12.5, "refractive_index_at_589_nm": 3.81, "refractive_index_at_589_nm_by_polarisation": {"along a": 3.96, "along b": 3.73, "along c": 3.78}, "birefringence_at_long_wavelengths": 0.864, "birefringence_at_589_nm": 0.224, "abbe_number": null, "onset_of_direct_absorption_at_1_per_μm_eV": 1.06, "onset_above_band_gap_eV": 0.76, "onset_of_direct_absorption_at_10_per_μm_eV": 1.23, "direct_absorption_at_589_nm_per_μm": 23, "efficiency_of_an_ideal_solar_cell_0.5_μm_thick_by_direct_absorption_percent": 3.0}, "structure": {"cell": {"a": 8.724, "b": 7.661, "c": 10.453}, "sites": [["Ag", "2a", 0, 0.0744, 0], ["Ag", "2a", 0, 0.2148, 0.4241], ["Ag", "4b", 0.2063, 0.0454, 0.215], ["Ag", "4b", 0.2221, 0.6698, 0.0964], ["Ag", "4b", 0.225, 0.5988, 0.8077], ["Te", "2a", 0, 0.7311, 0.4165], ["Se", "2a", 0, 0.3116, 0.1868], ["Se", "2a", 0, 0.4927, 0.5934], ["Se", "2a", 0, 0.7474, 0.9436], ["Se", "2a", 0, 0.9644, 0.5892], ["Se", "4b", 0.2001, 0.2374, 0.8386]], "relaxed_in": "r²SCAN", "starting_structure": "a calculated one from the Alexandria database"}, "ground_state": {"method": "r²SCAN", "program": "dft", "energy_above_hull_meV_per_atom": 47, "magnetic_order": "none"}, "notes_on_the_results": {"notes": ["Every transition is moved up by 0.37 eV, which makes the least direct gap 1.03 eV, as in HSE06. The band gap in HSE06 is 0.30 eV, and without phonons nothing is absorbed between the two.", "The transition across r²SCAN's least direct gap, at Γ, is allowed: its Kane energy 2|p|²/m is 1.16 eV, as a mean over polarisations (0.00 along a, 3.5 along b and 0.00 along c). Another strong transition lies only 0.14 eV higher, and isn't counted.", "Some polarisation reaches 1 per μm at 1.03 eV, and at 1.12 eV all of them do, a spread of 0.09 eV. By axis, it is first reached at 1.09 eV along a, 1.03 eV along b and 1.12 eV along c.", "Up to 8 eV, the mean ε₂, smoothed by 0.1 eV, has peaks of 11 at 1.4 eV and 11 at 2.6 eV.", "Light of 589 nm lies above the direct gap, so the index there is the real part of a complex one, which we haven't tested and which can change fast with the wavelength. The mean index doesn't rise from 656 nm to 486, where it is 3.72 and 3.54, so it has no Abbe number.", "Sunlight (AM1.5G) offers 69.0 mA/cm² above the band gap of 0.30 eV, of which a film 500 nm thick on a mirror, with no reflection at its front, absorbs 45.5 by direct transitions. With only the radiative loss of a perfect absorber with that gap, a film's efficiency would be 3.0%. With so indirect a gap a real film also absorbs with a phonon's help, as silicon does, and could be far more efficient.", "Spin–orbit coupling, which is left out, narrows the least direct gap by 0.06 eV, and may move the onsets by as much."]}, "run_times": {"this_property": ["HSE06 single point with band energies (30 atoms, 16 k-points, bands at 3 k-points): 2.8 min on 32 vCPUs (Intel Xeon).", "HSE06 single point (30 atoms, 16 k-points): 66 s on 32 vCPUs (Intel Xeon).", "r²SCAN single point with independent-particle optics (30 atoms, 96 k-points, 48-point k-mesh for the optics, 393 bands, k·p interpolation between the k-points): 4.5 min on 16 vCPUs (Intel Xeon).", "r²SCAN single point with independent-particle optics (30 atoms, 96 k-points, 1 k-point for the optics, 44 empty bands): 2.5 min on 16 vCPUs (Intel Xeon).", "Together these used 4.0 vCPU-hours."]}}